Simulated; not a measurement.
{"formula": "MgIn3Sn2", "space_group": "Cmmm", "property": "optical response and colour of a metal", "method": {"name": "r²SCAN", "program": "dft", "known_error": "In our tests on 21 metals, its reflectance near 633 nm missed the measured one by 4 percentage points in the median, but by 19 to 28 in copper, TiN and AuAl₂, and in an earlier test by 38 in VN."}, "notes": ["The spectrum is that of independent particles, without local fields or spin–orbit coupling. The free electrons' damping isn't calculated, but taken as 0.1 eV. The transitions between bands are smeared by 0.1 eV, and their lifetimes, which would smooth peaks and dips, are left out.", "A reflectance is a flat surface's at normal incidence, and the colour is that of its mirror reflection in daylight. They and ε are means over polarisations. The film is free-standing and has that mean ε, and the sunlight is AM1.5G. The sphere is far smaller than the wavelength, and a value for a range is a mean over photon energy.", "The lowest plasmon is taken as the first energy at which ε₁ rises through zero with an ε₂ under 2, or under 5 if that zero is sharp. The strongest peak of energy loss can lie far higher. Over 8 eV ε₁ often grazes zero, so the plasmon can be many eV wide, and another zero could have counted. Its energy hasn't been tested against measurement.", "The remaining notes are on the crystal's structure and ground state.", "r²SCAN puts grey tin, the reference for Sn, about 0.1 eV per atom too far below white tin, the metal (against the real difference in Mehl et al., arXiv:2010.07168). So a metal's formation energy can be about 0.1 eV too high for each Sn atom, as our fit to measured intermetallics also finds, with a wide scatter. That changes its energy above the hull only where elemental Sn is a competing phase."], "caution": "The crystal's structure or ground state is in some doubt; see the notes after the results.", "values": {"unscreened_plasma_energy_of_free_electrons_eV": 8.36, "least_unscreened_plasma_energy_over_polarisations_eV": 8.06, "polarisation_of_plasmon_and_onset": "none, as they are those of the mean ε", "lowest_plasmon_eV": 11.92, "interband_onset_eV": null, "reflectance_percent": {"450 nm": 87, "550 nm": 86, "633 nm": 87, "650 nm": 87}, "permittivity_at_633_nm": {"ε1": -40, "ε2": 21}, "interband_ε2": {"0.5 eV": 146, "0.75 eV": 121, "1 eV": 78, "1.25 eV": 51, "1.5 eV": 37, "2 eV": 19, "3 eV": 6.3, "5 eV": 1.3}, "plasmonic_quality_−ε1/ε2_at_633_nm": 1.9, "colour_CIELAB": {"L*": 95, "a*": 0, "b*": 0, "C*": 0}, "sunlight_absorbed_by_an_opaque_piece_percent": 13, "daylight_through_a_10_nm_film_percent": 13, "width_of_hyperbolic_range_eV": 0.0, "absorption_of_a_small_sphere_in_water_um2_per_um3": {"400 to 700 nm": 4.5, "700 to 1350 nm": 1.2}, "mean_interband_ε2_from_800_to_2500_nm": 84}, "structure": {"cell": {"a": 4.543, "b": 14.855, "c": 4.537}, "sites": [["Mg", "2a", 0, 0, 0], ["In", "2c", 0.5, 0, 0.5], ["In", "4i", 0, 0.3388, 0], ["Sn", "4j", 0, 0.1588, 0.5]], "relaxed_in": "r²SCAN", "starting_structure": "a calculated one from the Alexandria database"}, "ground_state": {"method": "r²SCAN", "program": "dft", "energy_above_hull_meV_per_atom": 97, "magnetic_order": "none"}, "notes_on_the_results": {"notes": ["The free electrons' plasma energy is 8.36 eV (8.8 along a, 8.1 along b and 8.2 along c). With the transitions between bands, the lowest plasmon lies at 11.92 eV, where the mean ε₁ rises through zero and ε₂, with the free electrons' part, is 0.12.", "The mean ε₂ of the transitions between bands is already over 1 at 0.3 eV, the lowest energy that is looked at, so no onset is given. A clear window, in which it stays under 1 just above the plasmon, is looked for only where the plasmon lies under 5 eV.", "At 633 nm, depending on the polarisation, it reflects 88% along a, 88% along b and 84% along c, a contrast of 4 points.", "The absorption of a small sphere of it in water has no strong, clear peak between 0.5 and 5 eV, but rises to 66 μm² per μm³ by 5 eV. The sphere's plasmon needs ε₁ near −3.5 and a small ε₂.", "The remaining notes are on the crystal's structure and ground state.", "The crystal's relaxation moved far from the starting structure."]}, "run_times": {"this_property": ["r²SCAN single point with independent-particle optics (6 atoms, 400 k-points, 100-point k-mesh for the optics, 84 bands, k·p interpolation between the k-points): 74 s on 4 vCPUs (AMD EPYC)."]}}